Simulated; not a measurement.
{"formula": "Y5RuGe2", "space_group": "Pnma", "property": "relaxed structure and formation energy", "method": {"name": "r²SCAN", "program": "dft", "known_error": "On alloys and other crystals with few anions or none in our tests, it missed measured formation enthalpies by 0.05 eV per atom and volumes by 1.5% on average. Its competing phases and elements may have used any of our builds. Put on one zero, their energies agreed within 0.13 meV per atom in nine of ten, but about one magnetic run in fifty ended in another state."}, "notes": ["A learned potential took the relaxation's first steps, and DFT finished it. No distortion of lower symmetry was looked for, except any that an order of spins or orbitals brings, so the crystal may be unstable against one.", "The hull is built from a list of measured and predicted phases of these elements, in the same method. Most of those were relaxed by a learned potential and then loosely by DFT, which in a few left the potential's cell as it was.", "In our tests the cohesive energies of 22 transition metals missed by 0.4 eV per atom on average, and a compound carries its elements' errors in proportion.", "The states at the Fermi level are averaged over about 0.1 eV.", "A label such as Y1 counts that element's sites, in the structure's order.", "The formation energy is relative to hcp Y (ferromagnetic in r²SCAN, unlike the real metal; the moments lower that metal by about 40 meV per Y atom), hcp Ru and diamond Ge.", "Our list of phases has no other structure of this formula, so none was compared."], "structure": {"cell": {"a": 11.886, "b": 8.71, "c": 7.638}, "sites": [["Y", "4c", 0.0017, 0.25, 0.0293], ["Y", "4c", 0.2025, 0.25, 0.6448], ["Y", "4c", 0.2843, 0.25, 0.1638], ["Y", "8d", 0.0742, 0.5262, 0.3193], ["Ru", "4c", 0.0098, 0.25, 0.4371], ["Ge", "8d", 0.1695, 0.003, 0.9366]], "relaxed_in": "r²SCAN", "before_relaxation": {"source": "a guess, made by putting other elements into another crystal's structure, and relaxing or resizing it with learned potentials", "space_group": "Pnma", "cell": {"a": 11.796, "b": 8.769, "c": 7.696}, "sites": [["Y", "4c", 0.0015, 0.25, 0.0298], ["Y", "4c", 0.199, 0.25, 0.6414], ["Y", "4c", 0.2866, 0.25, 0.1641], ["Y", "8d", 0.077, 0.5252, 0.319], ["Ru", "4c", 0.0093, 0.25, 0.4399], ["Ge", "8d", 0.1681, 0.0036, 0.9355]]}}, "values": {"formation_energy_eV_per_atom": -0.729, "energy_above_hull_meV_per_atom": 0, "cohesive_energy_eV_per_atom": 5.06, "band_gap_eV": 0.0, "states_at_fermi_level_per_eV_per_atom": 0.55, "unenhanced_sommerfeld_coefficient_mJ_per_K2_per_mol_of_atoms": 1.29, "density_g_per_cm3": 5.8, "volume_Å3_per_atom": 24.71, "magnetic_order": "none", "dimensions_of_bonding": 3, "is_polar": false, "nearest_neighbours_Å": {"Y–Ru": 2.68, "Y–Ge": 3.01}, "neighbours": {"Y1": "4 Ge (2 at 3.01 and 2 at 3.02 Å), 1 Ru at 3.12 Å and 8 Y at 3.38 to 3.80 Å", "Y2": "1 Ru at 2.79 Å, 4 Ge at 3.12 Å and 9 Y at 3.55 to 3.83 Å", "Y3": "1 Ru at 2.79 Å, 4 Ge at 3.08 Å and 6 Y at 3.49 to 3.68 Å", "Y4": "2 Ru at 2.68 and 2.87 Å, 3 Ge (1 at 3.15, 1 at 3.18 and 1 at 3.50 Å) and 9 Y at 3.31 to 3.90 Å", "Ru": "7 Y at 2.68 to 3.12 Å", "Ge": "9 Y at 3.01 to 3.50 Å"}, "lowest_mixture_of_other_formulas": [{"formula": "Y5Ge3", "space_group": "P6_3/mcm", "share_of_atoms": 0.667, "formation_energy_eV_per_atom": -0.927, "structure_is_from": "the Materials Project"}, {"formula": "Y3Ru2", "space_group": "I4/mmm", "share_of_atoms": 0.25, "formation_energy_eV_per_atom": -0.331, "structure_is_by_analogy": true}, {"formula": "Y7Ru3", "space_group": "Pnma", "share_of_atoms": 0.083, "formation_energy_eV_per_atom": -0.326, "structure_is_by_analogy": true}], "energy_above_that_mixture_meV_per_atom": -1}, "notes_on_the_results": {"notes": ["The relaxed crystal is itself among the listed phases, one built by analogy with a form of Ce₅RuGe₂.", "No lower state came from starting with parallel spins."]}, "run_times": {"relaxation_and_ground_state": ["The learned potential PET-MAD, first guess at the structure, which DFT may not use (32 atoms): 15 s on 4 vCPUs (AMD EPYC).", "r²SCAN single point, 5 runs (32 atoms): from 15 s (54 k-points, light settings) to 53 s (54 k-points, spin-polarised, light settings) on 16 vCPUs (Intel Xeon), summing to 3.1 min.", "r²SCAN relaxation (32 atoms, 72 k-points, 6 steps): 65 s on 16 vCPUs (Intel Xeon).", "r²SCAN single point with band energies (32 atoms, 72 k-points, bands at 87 k-points): 88 s on 16 vCPUs (Intel Xeon).", "Together these used 92 vCPU-minutes."]}}